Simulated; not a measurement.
{"formula": "C20H28CoN4O12", "space_group": "P-1", "property": "band gap", "method": {"name": "HSE06, without phonons or spin–orbit coupling", "program": "dft", "known_error": "In our tests on 44 magnetic insulators of 3d metals, HSE06 missed the measured gap, mostly an edge of absorption, by 0.7 eV on average, and was usually too wide."}, "notes": ["The least direct gap is taken within one spin.", "Excitations within a partly filled d shell can absorb light far below this gap.", "Coordinates of k are in the reciprocal axes of the conventional cell.", "The remaining notes are on the crystal's structure and ground state.", "r²SCAN+rVV10 can choose the wrong magnetic order, or give one to a crystal that really has none."], "caution": "The crystal's structure or ground state is in some doubt; see the notes after the results.", "values": {"band_gap_eV": 3.77, "gap_type": "indirect", "valence_top_at": "zone-boundary point k = (0, 0.5, −0.5)", "conduction_bottom_at": "zone-boundary point k = (0.5, 0, −0.5)", "least_direct_gap_eV": 3.81, "least_direct_gap_at": "zone-boundary point k = (0.5, 0, −0.5)"}, "structure": {"cell": {"a": 6.444, "b": 9.716, "c": 10.386, "alpha": 104.73, "beta": 101.72, "gamma": 109.04}, "sites": [["N", "2i", 0.0122, 0.7793, 0.922], ["N", "2i", 0.0977, 0.7827, 0.2999], ["H", "2i", 0.0702, 0.8815, 0.3277], ["H", "2i", 0.197, 0.0948, 0.2712], ["H", "2i", 0.256, 0.7863, 0.3463], ["H", "2i", 0.2518, 0.1879, 0.8909], ["H", "2i", 0.3126, 0.4039, 0.5213], ["H", "2i", 0.2719, 0.0286, 0.8351], ["H", "2i", 0.2968, 0.1599, 0.5316], ["H", "2i", 0.3325, 0.5977, 0.2536], ["H", "2i", 0.3393, 0.3369, 0.1734], ["H", "2i", 0.3663, 0.8733, 0.0138], ["H", "2i", 0.3784, 0.0799, 0.6319], ["H", "2i", 0.4032, 0.6196, 0.9486], ["H", "2i", 0.405, 0.6853, 0.6258], ["H", "2i", 0.4129, 0.0768, 0.2288], ["Co", "1a", 0, 0, 0], ["C", "2i", 0.041, 0.4916, 0.8373], ["C", "2i", 0.0519, 0.658, 0.5592], ["C", "2i", 0.0745, 0.3429, 0.7971], ["C", "2i", 0.1062, 0.8265, 0.6251], ["C", "2i", 0.1718, 0.4968, 0.1961], ["C", "2i", 0.1775, 0.3513, 0.1508], ["C", "2i", 0.1765, 0.4468, 0.5123], ["C", "2i", 0.2158, 0.7667, 0.9549], ["C", "2i", 0.228, 0.6036, 0.5709], ["C", "2i", 0.2373, 0.6263, 0.9165], ["O", "2i", 0.0533, 0.1257, 0.3939], ["O", "2i", 0.2491, 0.095, 0.9156], ["O", "2i", 0.2631, 0.3423, 0.8549], ["O", "2i", 0.2561, 0.0707, 0.1924], ["O", "2i", 0.3129, 0.9161, 0.7004], ["O", "2i", 0.4339, 0.161, 0.5931]], "relaxed_in": "r²SCAN+rVV10", "starting_structure": "a measured one from the Crystallography Open Database"}, "ground_state": {"method": "r²SCAN+rVV10", "program": "dft", "energy_above_hull_meV_per_atom": 133, "band_gap_eV": 1.78, "magnetic_order": "ferromagnetic", "kind_of_order_is_decided_in_this_method": false}, "notes_on_the_results": {"notes": ["Both edges belong to the minority spin.", "The remaining notes are on the crystal's structure and ground state.", "Its volume ends 7% smaller than in the measured structure from which it began. The calculation leaves out thermal and zero-point expansion.", "The magnetic order is undecided, since the lowest states are too close to rank with confidence."]}, "run_times": {"this_property": ["HSE06 single point with band energies (65 atoms, 18 k-points, bands at 6 k-points, spin-polarised): 52 s on 32 vCPUs (AMD EPYC)."]}}